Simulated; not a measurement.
{"formula": "Cs2SrNpO6", "space_group": "Fm-3m", "property": "plasma frequency and Fermi velocity", "method": {"name": "r²SCAN", "program": "The DFT code and BoltzTraP2 26.3.1", "known_error": "In our tests on 28 metals, its plasma frequencies missed the measured ones by 13% in the median and were mostly too high, most of all in the magnets Fe and FeSn, at 1.7 and 2.6 times the measured."}, "notes": ["BoltzTraP2 interpolated the bands from 120 irreducible k-points. The sums over the Fermi surface are at 300 K, without spin–orbit coupling. The plasma frequency is Drude's, unscreened. All electrons are taken to have one mean free path λ, which isn't calculated. Correlations that make electrons heavier are left out.", "In reality an actinide's 5f bands are much changed by spin–orbit coupling and by correlation, which are left out, so these figures are only a rough guide wherever those bands reach the Fermi level.", "These are the figures of the magnetic order that is given, and can change much with that order.", "The remaining notes are on the crystal's structure and ground state.", "Without a U, r²SCAN can turn an insulating oxide or halide with moments into a metal.", "r²SCAN can give a metal moments that are too large, or that the real one lacks, and can choose the wrong order."], "caution": "The crystal's structure or ground state is in some doubt; see the notes after the results.", "values": {"plasma_frequency_eV": 0.75, "rms_fermi_velocity_1e5_m_per_s": 0.52, "resistivity_times_mean_free_path_1e-16_ohm_m2": 48.8, "spin_polarisation_of_current_percent": -100}, "structure": {"cell": {"a": 9.04}, "sites": [["Cs", "8c", 0.25, 0.25, 0.25], ["Sr", "4a", 0, 0, 0], ["Np", "4b", 0.5, 0.5, 0.5], ["O", "24e", 0.2795, 0, 0]], "relaxed_in": "r²SCAN", "starting_structure": "a calculated one from the Alexandria database"}, "ground_state": {"method": "r²SCAN", "program": "dft", "energy_above_hull_meV_per_atom": 95, "magnetic_order": "ferromagnetic", "kind_of_order_is_decided_in_this_method": false}, "notes_on_the_results": {"notes": ["The mean plasma frequency is 0.00 eV for the majority spin and 0.75 eV for the minority spin, which add in squares. In these sums the two spins have 0.00 and 1.49 states per eV and atom. With one relaxation time, the current's spin polarisation is 100%, in favour of the minority spin.", "The remaining notes are on the crystal's structure and ground state.", "The magnetic order is undecided, since the lowest states are too close to rank with confidence.", "Spin–orbit coupling takes the ground state's density of states at the Fermi level from 1.06 to 0.79 per eV per atom. So large a change may come from a sharp peak, and is then unreliable."]}, "run_times": {"this_property": ["r²SCAN single point with band energies (10 atoms, 8×8×8 k-mesh, bands at 22 k-points, spin-polarised): 49 s on 4 vCPUs (Intel Xeon).", "r²SCAN single point with band energies, 4 runs (10 atoms, 8×8×8 k-mesh, spin-polarised): from 15 s (bands at 56 k-points) to 40 s (bands at 320 k-points) on 16 vCPUs (Intel Xeon), summing to 1.9 min.", "BoltzTraP2, band interpolation and Boltzmann transport, 3 runs (10 atoms, 9 bands): from 6 s (22 irreducible k-points) to 7 s (120 irreducible k-points) on 4 vCPUs (AMD EPYC), summing to 19 s.", "Together these used 34 vCPU-minutes."]}}